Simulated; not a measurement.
{"series": "CH3CH(CH3)NC(CH3)N* → CH3C(CH3)NC(CH3)N* + H* on NiAl(110)", "what_changes": "the layer that covers the face", "about": "These values are gathered from the members' own records, and the series may have further members that aren't given here. A pair of members is compared in the methods that have both. The methods disagree on it if two put it in opposite orders, each by more than any stated margin, and it's otherwise too close to tell if one is within that margin. Signs are counted likewise. A percentage is null where the mean size is within the margin. Agreement between methods doesn't show that they're right.", "quantities": [{"quantity": "the top above the reactants, in eV", "methods_and_checks": ["Plane-wave PAW DFT. rev-vdW-DF2 made the structures and vibrations, from starts that learned potentials proposed, and r²SCAN+rVV10, optB88-vdW and RPBE are single points on those structures. optB88-vdW is close kin to rev-vdW-DF2, so their agreement shows little. RPBE has no dispersion, so it binds large fragments too weakly, to the slab and to each other. A star marks what is adsorbed. Energies are electronic, with no zero-point energy unless they say so. PET-MAD ran with D3 dispersion. A covered cell keeps its whole layer, and no barrier to getting through that is counted. Against 15 barriers of small molecules on Ru, Rh, Ir and NiAl, derived from measurements (three are those of functionals that match molecular beams, one of them RPBE), the mean absolute error was 0.41 eV (46% of the mean size) in rev-vdW-DF2, 0.50 (55%) in r²SCAN+rVV10, 0.35 (39%) in optB88-vdW and 0.16 (18%) in RPBE. On average rev-vdW-DF2 put the 7 from the gas 0.56 eV (77%) too low, the 5 splittings on the surface 0.29 eV (31%) too low and the 3 recombinations 0.28 eV (22%) too high. In rev-vdW-DF2, 29 differences between them of over 0.2 eV (0.87 on average) were 58% off, and 86% had the right sign. So rev-vdW-DF2 missed our pass mark (0.2 eV and 25%, with differences under 50% off and 85% right in sign). RPBE met it. Trends between faces are barely tested. No measured case had a halogen, a precursor or a large ligand, or was on Mo or a silicide. That check is of clean faces. Among spectators only two values were checked, water's binding among O on Ru and CO's barrier to burning among O on Rh (with 0.44 of a layer, against the measured 0.5), and the mean absolute error was 0.18 eV (20% of the mean size) in rev-vdW-DF2, 0.33 (37%) in r²SCAN+rVV10, 0.18 (21%) in optB88-vdW and 0.27 (30%) in RPBE. These are too few for a pass."], "members": [{"member": "none", "rev-vdW-DF2": 1.01, "r²SCAN+rVV10": 0.98, "optB88-vdW": 1.11, "RPBE": 1.31}, {"member": "Al*, 12 in the cell, or 12.8 a nm²", "note": "Its own record lists doubts.", "rev-vdW-DF2": 1.52, "r²SCAN+rVV10": 1.64, "optB88-vdW": 1.54, "RPBE": 1.67}], "agreement": {"margin": 0.05, "all methods but RPBE": {"on_each_member's_sign": {"agree": 2, "disagree": 0}, "on_each_pair's_order": {"agree": 1, "disagree": 0}}, "all methods": {"on_each_member's_sign": {"agree": 2, "disagree": 0}, "on_each_pair's_order": {"agree": 1, "disagree": 0}}, "r²SCAN+rVV10 against rev-vdW-DF2": {"on_each_member's_sign": {"agree": 2, "disagree": 0}, "on_each_pair's_order": {"agree": 1, "disagree": 0}, "mean_difference": 0.045, "mean_absolute_difference_as_percent_of_the_mean_size": 5.9, "mean_absolute_difference_in_changes_between_members_as_percent_of_their_mean_size": 29.4}, "optB88-vdW against rev-vdW-DF2": {"on_each_member's_sign": {"agree": 2, "disagree": 0}, "on_each_pair's_order": {"agree": 1, "disagree": 0}, "mean_difference": 0.06, "mean_absolute_difference_as_percent_of_the_mean_size": 4.7, "mean_absolute_difference_in_changes_between_members_as_percent_of_their_mean_size": 15.7}, "RPBE against rev-vdW-DF2": {"on_each_member's_sign": {"agree": 2, "disagree": 0}, "on_each_pair's_order": {"agree": 1, "disagree": 0}, "mean_difference": 0.225, "mean_absolute_difference_as_percent_of_the_mean_size": 17.8, "mean_absolute_difference_in_changes_between_members_as_percent_of_their_mean_size": 29.4}}}]}